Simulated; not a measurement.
{"material": "amorphous Sb₂₁In₂₀Ge₆Se₅₃", "family": "selector and phase-change alloys", "design": {"base": "Se", "second": "Ge", "second_percent": 6, "third": "Sb", "third_percent": 21, "fourth": "In", "fourth_percent": 20}, "nominal_atomic_percent": {"Ge": 6.0, "In": 20.0, "Sb": 21.0, "Se": 53.0}, "method": "One cell of this glass, which learned potentials quenched from the melt and DFT then relaxed. One cell's values scatter about the glass's. The melts were cooled under a load, which was chosen to bring six trial glasses near their measured densities. So fast a quench leaves more disorder than a real glass has, and the composition may really crystallise or unmix. VASP then calculated the cells in r²SCAN+rVV10 at one k-point, without spin. A cell counts as relaxed if no force is over 0.15 eV/Å. A learned potential proposes how the ions follow a strain or a field, and directions in which it slides are pinned. That can leave one cell's modulus a fifth too high. The moduli are Voigt's averages, an upper bound. Neighbours are counted within 0.4 Å of the sum of their covalent radii but not across four-membered rings, and their means are over the atoms. The mean bond length averages each kind of bond's median. The formation energy is from the elements' crystals and molecules, whose runs had their own cutoff and k-meshes, with no correction. The electrons' responses are plain r²SCAN's. The spectrum is of independent electrons on a finer mesh, with the empty bands raised by HSE06's shift. Tauc's line is fitted where α is 100,000 to 400,000 per cm. The index is at 1550 nm, from that spectrum alone. The index leaves out the defects' absorption, below the Tauc gap or under 0.25 eV in r²SCAN. A nearly gapless cell's index can be a fifth from the others'.", "check_against_measurements": {"summary": "Against measurements on chalcogenide films and glasses, this method's mean error, and its root-mean-square error in a change, were: density 3% low and 4% (32 cases, and 1 with no value); Young's modulus 14% low and 20% (32 cases); index 7% high and 11% (18 cases); dielectric constant κ 4% high and 24% (8 cases, and 2 with no value); Tauc gap 22% low and 29% (27 cases). Over amorphous materials of all sorts, they were 1% high and 2% for 50 bond lengths, and 1% high and 13% for 53 coordination numbers. Between like materials the Tauc gap did no better than predicting no change. There were too few cases to judge dielectric constant κ. No formation energy or thermal conductivity was compared.", "properties": {"density": {"bar": "met", "least_change_taken_as_resolved": "10%"}, "Young's modulus": {"bar": "missed, with an error in a change of 20%, against a bar of 13% and 44% for predicting no change", "least_change_taken_as_resolved": "22%"}, "refractive index": {"bar": "missed, with an error in a change of 11%, against a bar of 3.5% and 22% for predicting no change", "least_change_taken_as_resolved": "13%"}, "mean bond length": {"bar": "missed, with an error in a change of 2.7% among films, against a bar of 2% and 22% for predicting no change", "least_change_taken_as_resolved": "4%"}, "mean coordination number": {"bar": "missed, with an error in a change of 13% (15% among films), against a bar of 10% and 69% for predicting no change", "least_change_taken_as_resolved": "17%"}}, "failed": {"Tauc gap, between like materials": "an error in a change of 29%, against a bar of 9% and 24% for predicting no change"}}, "atoms_in_the_cell": {"Ge": 6, "In": 20, "Sb": 20, "Se": 52}, "density_g_per_cm3": 5.349, "youngs_modulus_gpa": 22.077, "mean_coordination": 3.204, "mean_bond_length_angstrom": 2.68, "formation_energy_ev_per_atom": -0.339, "static_dielectric_constant": 24.492, "refractive_index": 3.329, "tauc_gap_ev": 1.063, "bulk_modulus_gpa": 22.086, "shear_modulus_gpa": 8.279, "electronic_dielectric_constant": 10.801, "hse06_gap_between_levels_at_gamma_ev": 1.143, "failures": [], "structure_from_the_learned_potential": {"cubic_cell_side_angstrom": 14.18, "positions_angstrom": {"Ge": [[1.883, 5.578, 3.958], [1.421, 7.042, 0.95], [7.982, 7.863, 7.2], [8.059, 12.116, 11.344], [0.038, 4.925, 11.65], [3.044, 12.316, 9.682]], "In": [[8.05, 2.134, 8.323], [2.617, 5.131, 11.178], [0.697, 10.911, 0.947], [11.89, 0.702, 6.923], [7.566, 12.822, 0.97], [13.441, 10.738, 7.643], [9.532, 6.716, 0.993], [10.907, 10.553, 1.501], [0.231, 3.374, 8.312], [8.522, 9.071, 3.767], [0.784, 13.319, 4.359], [0.586, 7.058, 8.418], [12.796, 11.362, 11.785], [14.067, 0.261, 10.049], [9.456, 2.879, 1.297], [1.999, 9.246, 11.632], [5.848, 13.841, 7.594], [5.715, 1.579, 10.94], [5.177, 8.97, 0.035], [2.35, 14.101, 12.886]], "Sb": [[5.318, 9.699, 9.248], [10.035, 12.323, 8.643], [5.997, 2.823, 4.924], [7.584, 7.858, 12.107], [11.188, 14.049, 0.003], [11.098, 2.748, 5.038], [3.469, 1.965, 3.838], [4.094, 11.604, 1.761], [8.275, 10.381, 6.415], [9.462, 4.347, 11.84], [7.6, 5.718, 10.155], [3.508, 13.976, 5.797], [0.511, 8.915, 4.641], [4.12, 2.939, 0.1], [11.179, 13.888, 3.037], [9.824, 7.224, 9.003], [10.851, 4.607, 8.505], [13.154, 3.876, 1.476], [5.293, 12.414, 4.224], [5.813, 6.389, 4.125]], "Se": [[10.072, 7.543, 12.759], [6.646, 4.291, 2.855], [2.256, 8.931, 9.093], [3.224, 7.223, 12.706], [3.256, 5.618, 2.026], [5.423, 2.308, 8.418], [3.267, 11.498, 12.056], [8.36, 14.165, 6.874], [1.405, 10.952, 6.01], [5.012, 0.642, 13.33], [8.676, 0.631, 13.959], [9.162, 1.485, 3.541], [13.996, 6.292, 3.082], [12.794, 4.728, 6.764], [4.854, 4.039, 11.922], [13.086, 6.624, 10.377], [13.024, 8.268, 6.793], [0.473, 11.863, 9.67], [11.613, 2.54, 13.902], [6.001, 13.122, 10.158], [13.8, 13.653, 12.675], [11.311, 0.327, 9.526], [11.519, 10.322, 9.738], [8.942, 11.729, 2.847], [8.442, 1.975, 10.907], [2.054, 13.165, 1.337], [10.532, 11.315, 13.288], [1.657, 3.459, 5.015], [2.428, 7.314, 5.525], [7.884, 9.77, 10.227], [5.789, 10.952, 6.961], [13.042, 11.534, 2.664], [2.294, 4.974, 8.523], [14.004, 9.443, 13.138], [5.688, 14.119, 2.278], [5.06, 4.889, 6.139], [8.287, 6.67, 5.136], [2.412, 9.452, 2.268], [13.053, 1.513, 3.411], [13.252, 2.913, 10.643], [11.566, 12.226, 6.428], [2.604, 0.575, 10.308], [1.667, 2.404, 13.816], [7.96, 4.465, 13.977], [10.844, 4.873, 2.478], [0.335, 0.941, 7.394], [5.703, 7.474, 7.987], [9.035, 3.903, 6.74], [6.681, 11.376, 13.25], [7.249, 7.83, 1.774], [13.377, 5.751, 13.741], [10.906, 8.341, 2.755]]}}, "structure_relaxed_by_dft": {"cubic_cell_side_angstrom": 14.226, "positions_angstrom": {"Ge": [[1.817, 5.473, 4.058], [1.579, 7.113, 1.024], [8.01, 7.814, 7.179], [8.12, 12.211, 11.301], [14.127, 5.017, 11.723], [3.091, 12.397, 9.728]], "In": [[8.088, 2.106, 8.39], [2.508, 5.039, 11.425], [0.646, 10.905, 1.015], [11.906, 0.81, 6.997], [7.639, 12.812, 0.94], [13.575, 10.812, 7.726], [9.534, 6.737, 0.933], [10.967, 10.63, 1.443], [0.308, 3.402, 8.339], [8.621, 9.075, 3.727], [0.603, 13.393, 4.658], [0.715, 7.057, 8.369], [12.826, 11.441, 11.867], [14.072, 0.306, 10.124], [9.453, 2.908, 1.311], [1.988, 9.271, 11.735], [5.912, 13.883, 7.511], [5.494, 1.526, 10.858], [5.237, 9.069, 14.148], [2.356, 14.137, 12.979]], "Sb": [[5.409, 9.796, 9.24], [10.11, 12.326, 8.585], [6.095, 2.942, 5.02], [7.602, 7.895, 12.08], [11.186, 14.179, 0.028], [11.12, 2.843, 5.073], [3.603, 1.922, 3.902], [4.115, 11.629, 1.698], [8.425, 10.335, 6.448], [9.432, 4.36, 11.87], [7.588, 5.75, 10.145], [3.547, 13.913, 5.776], [0.426, 8.877, 4.718], [4.242, 2.945, 0.035], [11.181, 14.035, 3.04], [9.846, 7.228, 9.027], [10.976, 4.629, 8.586], [13.183, 4.008, 1.455], [5.301, 12.29, 4.21], [5.785, 6.464, 4.037]], "Se": [[10.092, 7.445, 12.672], [6.71, 4.341, 2.874], [2.304, 8.971, 9.184], [3.166, 7.213, 12.949], [3.287, 5.582, 2.185], [5.44, 2.284, 8.294], [3.301, 11.53, 12.109], [8.47, 14.219, 6.871], [1.473, 10.886, 6.032], [5.048, 0.601, 13.367], [8.667, 0.67, 14.051], [9.16, 1.521, 3.591], [13.961, 6.188, 3.253], [12.88, 4.751, 6.781], [4.887, 4.031, 11.894], [13.16, 6.688, 10.31], [13.051, 8.328, 6.847], [0.524, 11.965, 9.79], [11.609, 2.545, 13.937], [6.023, 13.128, 10.098], [13.86, 13.781, 12.739], [11.304, 0.314, 9.586], [11.643, 10.359, 9.733], [8.991, 11.752, 2.859], [8.287, 1.994, 10.986], [2.03, 13.165, 1.361], [10.531, 11.265, 13.233], [1.723, 3.33, 5.097], [2.308, 7.241, 5.644], [7.951, 9.802, 10.222], [5.947, 10.989, 6.91], [13.051, 11.622, 2.706], [2.386, 4.944, 8.707], [14.011, 9.467, 13.205], [5.632, 13.987, 2.22], [4.957, 4.997, 6.049], [8.324, 6.668, 5.087], [2.4, 9.34, 2.197], [13.04, 1.622, 3.476], [13.287, 2.957, 10.65], [11.745, 12.365, 6.424], [2.665, 0.608, 10.387], [1.766, 2.503, 13.786], [7.943, 4.515, 14.022], [10.862, 4.908, 2.455], [0.337, 0.935, 7.469], [5.726, 7.552, 7.962], [9.054, 3.977, 6.892], [6.794, 11.384, 13.218], [7.266, 7.959, 1.695], [13.078, 5.82, 13.699], [10.985, 8.356, 2.645]]}}, "run_times": ["melt and quench on a learned NEP in LAMMPS, and an anneal on PET-MAD-S 1.6, 6 runs (98 to 102 atoms): 743 to 988 s each on 4 vCPUs (Intel Xeon).", "r²SCAN+rVV10 relaxation in VASP, 5 runs (98 to 102 atoms): 397 to 2,450 s each on 16 vCPUs (AMD EPYC, Intel Xeon).", "r²SCAN response to a field in VASP, 4 runs (98 to 102 atoms): 962 to 3,981 s each on 16 vCPUs (AMD EPYC, Intel Xeon).", "r²SCAN+rVV10 force constants in VASP, 4 runs (98 to 102 atoms): 491 to 713 s each on 16 vCPUs (AMD EPYC, Intel Xeon).", "r²SCAN+rVV10 elastic constants in VASP, 5 runs (98 to 102 atoms): 1,035 to 1,447 s each on 16 vCPUs (AMD EPYC, Intel Xeon).", "HSE06 levels in VASP, 4 runs (98 to 102 atoms): 210 to 265 s each on 16 vCPUs (AMD EPYC).", "r²SCAN optical spectrum in VASP, 4 runs (98 to 102 atoms): 496 to 559 s each on 16 vCPUs (AMD EPYC)."]}